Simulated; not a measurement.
{"series": "Guests making the same hops into vacancies of amorphous Ru₇₀Ta₃₀, in which only the guest changes", "guest": "In", "host": "amorphous Ru₇₀Ta₃₀", "what": "One In atom on a site of Ru, hopping into a vacancy of that site's element beside it. A real glass needn't diffuse by vacancies, which can close up, above all when it's warm.", "method": "Plane-wave PAW DFT in our DFT code, in neutral cells at the host's own lattice, with a Gaussian smearing of 0.1 eV and no vibrational terms. r²SCAN relaxed the atoms to about 0.025 eV/Å, and ran climbing-image elastic bands to 0.06, at the one k-point (¼, ¼, ¼) and without the program's default test that a top has only one unstable direction. Its energies are single points with a search for lower electronic states, on a shifted 2×2×2 mesh, with a smooth cutoff centred on 510 eV, and are extrapolated to no smearing. PBEsol and RPBE have the same structures, scaled to the host's volume in that functional, with no relaxation or search of their own, so a very low barrier can come out negative. They start from r²SCAN's state, or for a foreign guest from V to Ni afresh, with a moment on it.", "search": "The learned potential PET-MAD-S 1.6 tried 24 random vacancies, each with up to three of its nearest like atoms. 16 stayed open at both ends of a hop with a barrier, and each took its easiest such hop. r²SCAN ran 12 of them for the host's own atom, and these are among those that it confirmed. So they aren't a fair sample of all its sites, and probably favour that atom over a guest. A guest starts from that atom's band. The potential also relaxed three bowed paths for it, and r²SCAN ran the lowest that went another way, if that was about as low. Other neighbours' hops, and the vacancy's way back round the guest, weren't tried.", "definitions": "The substitution energy is that of exchanging a host atom for the guest, with both elements as reservoirs. It and the binding count from any lower state to which the host relaxed once its atom was put back (host_settled_by_eV). A vacancy's formation energy is against its own element too. The binding is positive where the guest makes the vacancy cheaper to form. The barrier is the path's top over its start. The activation over the host's own atom is the guest's barrier, less that atom's on the same hop and less the binding. An element's reference is its crystal, relaxed in each functional: body-centred tetragonal In; hexagonal close-packed Ru. A rate is (kT/h) exp(−barrier/kT), with that prefactor assumed, for a guest that is already at the start. It ignores the hop back, and so is no rate of diffusion. Neighbours lie within 0.45 Å of the sum of the two covalent radii. Charges and volumes are Bader's, and are null where the program warned of unstable basins at or beside the guest, and for Be, whose charges proved erratic. Moments are Hirshfeld's, and in a host that is otherwise no magnet a small one on the cell alone may be an artefact. atoms_near lists those within 3.6 Å of the guest, by their x, y and z from it in Å. band is at the one k-point, and gives each image's distance of the guest from its start in Å, and its energy in eV. Of the other bands, an unfinished one was usually stopped as too high, so its top is no saddle, and one to no well ends under 0.05 eV below its top. band's_warnings are the program's own codes. estimated_change_at_a_relaxed_volume_eV comes from the pressures and the bulk modulus, and isn't included in any value.", "lab_check": "This missed its check. In 14 cases in glasses of metals alone, changes between guests in the main method's mean activation over the host's own atom were set against those in measured activation energies of diffusion (Hahn et al., 1987; Dörner and Mehrer, 1991; Sharma et al., 1994; Faupel et al., 2003). They were off by a mean of 0.28 eV, or 99% of their measured size, and 3 of the 6 over 0.3 eV had the right sign. No barrier, binding, substitution energy or vacancy's energy was checked by itself.", "known_errors": "Sites differ, and one guest's barriers in one host scatter by a median 60% of their mean. A missed path leaves a barrier too high. Twice as many bowed paths from another seed moved 48 barriers by a mean of 0.000 eV (0.0% of their mean size). Going from the one k-point to the mesh moved 1309 barriers of voids and vacancies by a mean of 0.05 eV (5% of their mean size), and a 3×3×3 mesh then moved 16 voids' barriers by a mean of 0.02 eV (1% of their mean size). VASP's r²SCAN, on the same structures, differed from 23 barriers by a mean of 0.005 eV (0.5% of their mean size). The test of a top's order left 13 voids' barriers unchanged, 12 of them in metallic glasses. Three more, in trial cells of nitrides, gave no comparison, as the repeat found a lower start. No larger cell was tried.", "the_host": {"cells": "3 periodic cells with no surface, chosen from four or five for a low energy and no strong Bragg peak, though so small a cell can be partly ordered or demixed. Learned potentials quenched them from the melt (NEP89, under 1 GPa, at about 100 K/ps; PET-MAD-S 1.6 at about 60 K/ps). The learned PET-MAD-S 1.6 annealed each briefly and kept whichever of 460 or more local disturbances, swaps of unlike atoms among them, lowered it, and r²SCAN relaxed it to about zero stress. Such a glass can still settle further, and a deposited film can be more porous, less pure or crystalline.", "atoms_in_a_cell": {"Ru": 70, "Ta": 30}, "in_r²SCAN_without_spin": {"density_g_cm3": 13.65, "one_cell's_rough_bulk_modulus_GPa": 280, "states_at_the_Fermi_level_per_eV_and_atom": 0.82, "mean_Bader_charges_e": {"Ru": -0.55, "Ta": 1.28}}}, "over_the_hops": {"on_Ru_sites": {"substitution_energy_eV": {"count": 4, "mean": {"r²SCAN": 0.82, "PBEsol": 0.87, "RPBE": 1.0}, "r²SCAN's_range": [0.56, 1.09], "r²SCAN's_standard_error": 0.11, "methods'_agreement_beyond_0.05_eV": {"on_each_member's_sign": {"agree": 4, "disagree": 0}, "on_each_pair's_order": {"agree": 5, "disagree": 0, "too_close_to_tell": 1}}}, "binding_to_the_vacancy_eV": {"count": 2, "mean": {"r²SCAN": 0.67, "PBEsol": 0.72, "RPBE": 0.67}, "r²SCAN's_range": [0.53, 0.81], "r²SCAN's_standard_error": 0.14, "methods'_agreement_beyond_0.05_eV": {"on_each_member's_sign": {"agree": 2, "disagree": 0}, "on_each_pair's_order": {"agree": 1, "disagree": 0}}}, "barrier_eV": {"count": 2, "mean": {"r²SCAN": 0.19, "PBEsol": 0.15, "RPBE": 0.13}, "r²SCAN's_range": [0.1, 0.27], "r²SCAN's_standard_error": 0.08, "methods'_agreement_beyond_0.05_eV": {"on_each_member's_sign": {"agree": 1, "disagree": 0, "too_close_to_tell": 1}, "on_each_pair's_order": {"agree": 1, "disagree": 0}}}, "activation_over_the_host's_own_atom_eV": {"count": 2, "mean": {"r²SCAN": -1.19, "PBEsol": -1.14, "RPBE": -1.13}, "r²SCAN's_range": [-1.41, -0.98], "r²SCAN's_standard_error": 0.21, "methods'_agreement_beyond_0.05_eV": {"on_each_member's_sign": {"agree": 2, "disagree": 0}, "on_each_pair's_order": {"agree": 1, "disagree": 0}}}}}, "hops": [{"hop": 1, "cell": 1, "between_sites_of": "Ru", "no_barrier": "The guest hardly rests at its start, as its path rises by under 0.05 eV, on the band or in the single points.", "no_binding": "The pair falls from its start with hardly any barrier, so that is no resting place.", "substitution_energy_eV": {"r²SCAN": 0.8, "PBEsol": 0.88, "RPBE": 0.97}, "barrier_of_the_host's_own_atom_eV": {"r²SCAN": 0.1, "PBEsol": 0.12, "RPBE": 0.08}, "vacancy's_formation_energy_with_no_guest_eV": {"r²SCAN": 2.26, "PBEsol": 2.39, "RPBE": 2.13}, "in_r²SCAN": {"with_no_vacancy": {"distance_from_the_site_Å": 0.6, "neighbours": {"Ru": {"count": 7, "shortest_Å": 2.62, "mean_Å": 2.8}, "Ta": {"count": 5, "shortest_Å": 2.86, "mean_Å": 3.08}}, "charge_e": 0.3, "volume_Å³": 15.9, "moment_μB": 0.0}, "at_the_start": {"neighbours": {"Ru": {"count": 6, "shortest_Å": 2.59, "mean_Å": 2.87}, "Ta": {"count": 5, "shortest_Å": 2.92, "mean_Å": 3.06}}, "charge_e": 0.18, "volume_Å³": 18.0, "moment_μB": 0.0, "atoms_near": "Ru 2.53 -0.49 -0.23; Ru -2.22 1.26 0.64; Ru -2.43 -0.24 -1.43; Ta -2.11 -1.69 1.11; Ru -0.63 0.56 2.80; Ta 1.50 2.42 -0.74; Ru -0.55 1.86 -2.23; Ta 0.28 -3.01 -0.67; Ta 2.05 1.22 2.02; Ta -0.47 -1.05 -2.98; Ru 2.02 0.54 -2.53"}}}, {"hop": 2, "cell": 1, "between_sites_of": "Ru", "barrier_eV": {"r²SCAN": 0.27, "PBEsol": 0.24, "RPBE": 0.22}, "end_over_start_eV": {"r²SCAN": 0.0, "PBEsol": -0.01, "RPBE": -0.02}, "substitution_energy_eV": {"r²SCAN": 0.56, "PBEsol": 0.61, "RPBE": 0.75}, "binding_to_the_vacancy_eV": {"r²SCAN": 0.53, "PBEsol": 0.56, "RPBE": 0.52}, "activation_over_the_host's_own_atom_eV": {"r²SCAN": -0.98, "PBEsol": -0.91, "RPBE": -0.91}, "barrier_of_the_host's_own_atom_eV": {"r²SCAN": 0.73, "PBEsol": 0.59, "RPBE": 0.6}, "vacancy's_formation_energy_with_no_guest_eV": {"r²SCAN": 1.23, "PBEsol": 1.34, "RPBE": 1.17}, "log10_of_the_hop's_rate_per_s": {"100 °C": {"r²SCAN": 9.2, "PBEsol": 9.7, "RPBE": 10.0, "spread": 0.8}, "400 °C": {"r²SCAN": 11.1, "PBEsol": 11.4, "RPBE": 11.5, "spread": 0.4}}, "in_r²SCAN": {"with_no_vacancy": {"distance_from_the_site_Å": 0.2, "neighbours": {"Ru": {"count": 9, "shortest_Å": 2.68, "mean_Å": 2.87}, "Ta": {"count": 4, "shortest_Å": 2.78, "mean_Å": 2.97}}, "charge_e": 0.29, "volume_Å³": 15.5, "moment_μB": 0.0}, "at_the_start": {"neighbours": {"Ru": {"count": 8, "shortest_Å": 2.71, "mean_Å": 2.9}, "Ta": {"count": 4, "shortest_Å": 2.78, "mean_Å": 2.97}}, "charge_e": 0.26, "volume_Å³": 16.9, "moment_μB": 0.0, "atoms_near": "Ru -1.11 1.82 1.67; Ta -2.30 -1.04 -1.16; Ru 1.86 -1.24 -1.68; Ru 2.03 -1.68 0.98; Ta 1.53 1.73 1.60; Ru -0.77 0.45 -2.69; Ru -2.24 -0.69 1.67; Ru 0.16 -2.87 -0.63; Ru 2.94 0.65 -0.26; Ta 1.50 1.54 -2.27; Ta -0.37 -2.40 2.02; Ru 0.12 -0.14 3.23"}, "at_the_top": {"neighbours": {"Ru": {"count": 6, "shortest_Å": 2.63, "mean_Å": 2.97}, "Ta": {"count": 4, "shortest_Å": 2.79, "mean_Å": 2.96}}, "charge_e": 0.34, "volume_Å³": 17.5, "moment_μB": 0.0, "atoms_near": "Ru -0.47 -0.52 -2.53; Ru -0.80 0.76 2.40; Ta 1.77 0.19 2.15; Ta 1.83 0.63 -2.26; Ta -1.85 -2.11 -0.98; Ru -2.88 0.33 0.83; Ta -2.47 1.16 -1.44; Ru 1.93 -1.99 -1.47; Ru -1.84 -1.81 1.88; Ru 3.21 -0.10 -0.17; Ru 2.14 2.55 -0.51; Ru 0.58 2.92 1.66; Ru -0.22 3.30 -0.90; Ru -1.91 2.78 0.81; Ru 2.47 -2.40 0.99"}, "moving_most_across_the_top": "the guest", "at_the_end": {"neighbours": {"Ru": {"count": 7, "shortest_Å": 2.66, "mean_Å": 2.85}, "Ta": {"count": 4, "shortest_Å": 2.88, "mean_Å": 2.99}}, "charge_e": 0.29, "volume_Å³": 17.2, "moment_μB": 0.0}, "jump_Å": 1.89, "neighbours_left_behind": 7, "other_atoms_that_moved_over_1_Å": [], "band": [[0.0, 0.0], [0.0, 0.04], [0.1, 0.06], [0.2, 0.05], [0.2, 0.08], [0.3, 0.11], [0.8, 0.24], [1.1, 0.26], [1.4, 0.21], [1.8, 0.08], [1.9, 0.02]], "moved_with_spin": false, "rise_in_the_cell's_pressure_from_start_to_top_GPa": -0.01, "estimated_change_at_a_relaxed_volume_eV": {"barrier": 0.0}}}, {"hop": 3, "cell": 2, "between_sites_of": "Ru", "barrier_eV": {"r²SCAN": 0.1, "PBEsol": 0.07, "RPBE": 0.04}, "end_over_start_eV": {"r²SCAN": -0.88, "PBEsol": -0.92, "RPBE": -0.87}, "substitution_energy_eV": {"r²SCAN": 1.09, "PBEsol": 1.09, "RPBE": 1.26}, "binding_to_the_vacancy_eV": {"r²SCAN": 0.81, "PBEsol": 0.88, "RPBE": 0.82}, "activation_over_the_host's_own_atom_eV": {"r²SCAN": -1.41, "PBEsol": -1.37, "RPBE": -1.35}, "barrier_of_the_host's_own_atom_eV": {"r²SCAN": 0.7, "PBEsol": 0.56, "RPBE": 0.57}, "vacancy's_formation_energy_with_no_guest_eV": {"r²SCAN": 2.41, "PBEsol": 2.62, "RPBE": 2.3}, "log10_of_the_hop's_rate_per_s": {"100 °C": {"r²SCAN": 11.5, "PBEsol": 12.0, "RPBE": 12.4, "spread": 0.9}, "400 °C": {"r²SCAN": 12.4, "PBEsol": 12.6, "RPBE": 12.9, "spread": 0.5}}, "in_r²SCAN": {"with_no_vacancy": {"distance_from_the_site_Å": 0.1, "neighbours": {"Ru": {"count": 8, "shortest_Å": 2.61, "mean_Å": 2.68}, "Ta": {"count": 4, "shortest_Å": 2.78, "mean_Å": 3.16}}, "charge_e": 0.28, "volume_Å³": 14.7, "moment_μB": 0.0}, "at_the_start": {"neighbours": {"Ru": {"count": 8, "shortest_Å": 2.61, "mean_Å": 2.83}, "Ta": {"count": 3, "shortest_Å": 2.86, "mean_Å": 3.05}}, "charge_e": 0.35, "volume_Å³": 16.2, "moment_μB": 0.0, "atoms_near": "Ru -0.69 -2.05 -1.45; Ru -1.32 -0.60 2.16; Ru -0.07 2.17 1.60; Ru 1.54 -0.63 -2.21; Ru 1.39 -1.31 2.01; Ta 1.68 2.14 -0.88; Ta -0.84 0.86 -2.68; Ru 3.00 -0.16 0.03; Ru -0.80 2.80 -0.84; Ru 1.85 -2.59 -0.32; Ta -0.50 -3.17 0.99; Ru -2.66 1.99 0.82"}, "at_the_top": {"neighbours": {"Ru": {"count": 8, "shortest_Å": 2.58, "mean_Å": 2.88}, "Ta": {"count": 4, "shortest_Å": 2.83, "mean_Å": 3.17}}, "charge_e": 0.38, "volume_Å³": 16.6, "moment_μB": 0.0, "atoms_near": "Ru 0.04 -2.16 -1.41; Ru -0.62 -0.77 2.39; Ru 0.59 2.00 1.69; Ru -0.19 2.70 -0.74; Ta -0.22 0.72 -2.73; Ta 2.25 1.86 -0.77; Ru 2.15 -0.75 -2.04; Ru -2.03 2.07 0.98; Ru -2.12 -2.22 0.55; Ru 1.97 -1.37 2.01; Ta -2.40 -1.48 -1.82; Ta 0.12 -3.30 1.07; Ru -3.13 -0.13 1.50"}, "moving_most_across_the_top": "the guest", "at_the_end": {"neighbours": {"Ru": {"count": 7, "shortest_Å": 2.69, "mean_Å": 2.82}, "Ta": {"count": 4, "shortest_Å": 2.87, "mean_Å": 3.06}}, "charge_e": 0.27, "volume_Å³": 17.0, "moment_μB": 0.0}, "jump_Å": 1.65, "neighbours_left_behind": 5, "other_atoms_that_moved_over_1_Å": [], "band": [[0.0, 0.0], [0.1, 0.03], [0.2, 0.04], [0.2, 0.04], [0.0, 0.02], [0.1, 0.04], [0.6, 0.11], [1.1, 0.0], [1.4, -0.38], [1.6, -0.64], [1.6, -0.75]], "moved_with_spin": false, "rise_in_the_cell's_pressure_from_start_to_top_GPa": 0.04, "estimated_change_at_a_relaxed_volume_eV": {"barrier": 0.0}}}, {"hop": 4, "cell": 3, "between_sites_of": "Ru", "no_barrier": "From both sites the guest relaxed to within 1 Å of one place, so it makes no hop between them.", "no_binding": "The guest's places with and without the vacancy are 2.8 Å apart, so the difference between two sites would count as binding.", "doubts": ["At the start, the guest lies over 1 Å from its place in the hop of the host's own atom."], "substitution_energy_eV": {"r²SCAN": 0.84, "PBEsol": 0.89, "RPBE": 1.02}, "barrier_of_the_host's_own_atom_eV": {"r²SCAN": 0.39, "PBEsol": 0.33, "RPBE": 0.33}, "vacancy's_formation_energy_with_no_guest_eV": {"r²SCAN": 1.48, "PBEsol": 1.52, "RPBE": 1.36}, "in_r²SCAN": {"with_no_vacancy": {"distance_from_the_site_Å": 0.3, "neighbours": {"Ru": {"count": 7, "shortest_Å": 2.67, "mean_Å": 2.82}, "Ta": {"count": 5, "shortest_Å": 2.82, "mean_Å": 2.95}}, "charge_e": 0.18, "volume_Å³": 16.2, "moment_μB": 0.0}, "at_the_start": {"neighbours": {"Ru": {"count": 6, "shortest_Å": 2.67, "mean_Å": 2.85}, "Ta": {"count": 5, "shortest_Å": 2.84, "mean_Å": 2.98}}, "charge_e": 0.03, "volume_Å³": 17.7, "moment_μB": 0.0, "atoms_near": "Ru 1.52 -1.83 1.21; Ru -0.06 -0.69 -2.59; Ru -1.24 -2.06 1.36; Ru 0.61 2.70 -0.04; Ta 2.49 1.11 0.81; Ta -2.39 -0.81 -1.39; Ru 2.19 -1.41 -1.33; Ta -1.37 2.09 -1.56; Ta -1.56 1.83 1.74; Ta 0.67 -0.28 3.17; Ru 0.25 -3.11 -1.11"}}}], "run_times": ["r²SCAN relaxations and elastic bands in our DFT code, for a hop into a vacancy, 3 runs (99 atoms): 30 to 74 s each on one H200.", "searches for lower electronic states, and single points in r²SCAN, PBEsol and RPBE, in our DFT code, 6 runs (99 to 100 atoms): 44 to 164 s each on one H200.", "a search for paths on the learned potential PET-MAD-S 1.6, 4 runs (99 atoms): 63 to 528 s each on 4 vCPUs (AMD EPYC).", "r²SCAN relaxations and elastic bands in our DFT code, for a hop into a vacancy, 5 runs (99 atoms): 19 to 50 s each on one H100.", "searches for lower electronic states, and single points in r²SCAN, PBEsol and RPBE, in our DFT code, 9 runs (99 to 100 atoms): 46 to 157 s each on one H100.", "r²SCAN relaxations in our DFT code, of a guest on the host's site, 4 runs (100 atoms): 398 to 1,145 s each on 8 vCPUs (AMD EPYC 9755, Intel Xeon).", "r²SCAN relaxation of an element's crystal in our DFT code, 2 runs (1 to 2 atoms): 12 to 19 s each on 8 vCPUs (AMD EPYC).", "PBEsol relaxation of an element's crystal in our DFT code, 2 runs (1 to 2 atoms): 9 to 16 s each on 8 vCPUs (AMD EPYC).", "RPBE relaxation of an element's crystal in our DFT code, 2 runs (1 to 2 atoms): 8 to 20 s each on 8 vCPUs (AMD EPYC)."]}